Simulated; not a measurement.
{"material": "amorphous In₂O₃", "defect": "Ag in place of In", "method": "These results are calculated by density functional theory, in the hybrid HSE06 unless a key names another functional. The film is modelled by 6 periodic cells, with no surface, which were chosen from 8 for a low energy and a wide gap. First the learned potential PET-MAD-S 1.6 quenched them from the melt at about 60 K/ps, with springs to keep hot anions from pairing. r²SCAN then aged each by keeping whichever of over 100 local disturbances lowered it, and r²SCAN+rVV10 relaxed it to zero stress. Plain r²SCAN then relaxed its atoms once more. Each site is a random In atom of a cell. The film only relaxes about the defect, and isn't melted or annealed with it, so an impurity that was there during growth may be bonded otherwise. Our plane-wave PAW DFT code relaxed each charge at fixed volume and spin, first in r²SCAN (500 eV) from distorted starts and from the neighbouring charges' structures, and then in HSE06 (450 eV) from the best of those, and at some sites also from the bond that two holes make in the cell with nothing added, at the k-point (¼, ¼, ¼), with Γ too for the band edges. Spin–orbit coupling and zero-point motion are left out. Charged cells have Kumagai and Oba's correction, and vertical levels that of Gake et al., both in our own code, with the film's dielectric constants from perturbation theory in r²SCAN, at Γ in one to three of its cells. A carrier that is trapped away from the defect gets a point charge of its own, even in a neutral cell. Where such a neutral has one pair and no spin, the defect's point charge is shifted by the dipole of the ions' moves. With a distant carrier the correction is rough, and can be off by more than the error stated below.", "known_error": "In our tests, mostly on vacancies, H and main-group guests in oxides and nitrides, a site's thermodynamic level in HSE06 moved by 0.05 eV in VASP at the same structures (root mean square), by 0.2 in a cell four times as large, and by 0.2 with 60% more starts, which moved a mean of six sites by 0.1. Most hardly moved, and a few by 1 eV or more. Those starts moved HSE06's vertical levels by 0.4 eV, and formation energies in both HSE06 and r²SCAN by 0.2, apart from two sites in Si₃N₄. Where we compared them, HSE06's gaps of such cells lay from about 1.5 eV under measured ones (SiO₂ and AlN) to about 1 over (Nb₂O₅), so whether a level near an edge is in a real film's gap isn't settled.", "check_against_measurements": "In HSE06, eleven vertical levels in amorphous oxides were 0.9 eV from measured absorption, photoemission and detrapping energies (root mean square), which misses our bar of 0.6, though an absorption also has the attraction that these leave out. The error in a change was 1.2 eV, against 2.1 for predicting none. HSE06's thermodynamic levels in two silicate glasses failed against redox potentials in melts: under 80% of pairs were in order, and changes were worse than predicting none. A melt compensates each charge and these cells don't, and the errors follow the defect's charge, by about 1 eV for each unit.", "definitions": "A level is the Fermi level at which two relaxed charges are equal in energy, whatever barrier lies between them. A vertical level keeps the atoms of its first charge, and has no attraction between electron and hole. Each method's edges are its own highest filled and lowest empty levels of the same cell with nothing added. They can be tail states, and they and the film's own traps can lie on the miscoordinated atoms that a fast quench leaves. U is the level at which a charge gains an electron less that at which it loses one. It is given only at sites where every carrier is on or beside the defect, and the spin on the Ag changes in both steps with no bond between anions made or broken, so its mean needn't be the difference of the mean levels. A carrier counts as spread if under about half of it lies in a sphere of 15 atoms' volume. So small a cell can't hold a shallow, hydrogen-like state. A state with no unpaired electron is spin-restricted. Each method has its own state of each charge, which is the lowest that it found before any correction, except that one with a spread carrier has to be 0.7 eV lower to count, and one with a carrier trapped elsewhere 0.5 eV. Charges that weren't tried can be lower, as the film itself can trap further carriers. A bond is any contact within 0.45 Å of the covalent radii's sum that no third atom bridges at over 80°. But two cations, or two anions, that have two N or O neighbours in common count as bonded only if they share a filled orbital near the gap. Formation energies have the Fermi level at the method's own valence edge, and exchange atoms with fcc Ag and tetragonal In. They leave out what the glass itself gained, where undoing the defect shows a gain. If the Ag held all the change, its formal valence would be the charge plus 3.", "charges_tried": ["+1", "0", "−1", "−2"], "sites": 6, "levels": [{"charges": "+1/0", "above_valence_edge_in_hse06_ev": null, "below_conduction_edge_in_hse06_ev": null, "above_valence_edge_by_site_in_hse06_ev": [null, null, 0.98, 2.11, null, null], "above_valence_edge_where_all_carriers_are_on_or_beside_the_defect_in_hse06_ev": null, "above_valence_edge_in_r2scan_ev": null, "notes_on_hse06": ["At 4 of the 6 sites there is no value, as at charge +1 two holes may do better in the bond that they make in the cell with nothing added, which the search didn't settle.", "At 1 of the 6 sites the spin changes on the atoms beside the Ag, and hardly on the Ag itself.", "At 1 of the 6 sites it lies above the conduction edge, so charge 0 is at best metastable.", "At 1 of the 6 sites a carrier lies mainly on the film's atoms beyond the defect's first neighbours at charge +1, in a trap that the film has anyway or that the defect made."]}, {"charges": "0/−1", "above_valence_edge_in_hse06_ev": {"mean": 1.47, "standard_deviation": 0.37, "sites": 6}, "below_conduction_edge_in_hse06_ev": {"mean": 0.65, "standard_deviation": 0.32, "sites": 6}, "above_valence_edge_by_site_in_hse06_ev": [1.38, 1.18, 2.19, 1.45, 1.45, 1.19], "above_valence_edge_in_r2scan_ev": {"mean": 0.96, "standard_deviation": 0.36, "sites": 6}}, {"charges": "−1/−2", "above_valence_edge_in_hse06_ev": {"mean": 2.22, "standard_deviation": 0.31, "sites": 6}, "below_conduction_edge_in_hse06_ev": {"mean": -0.1, "standard_deviation": 0.28, "sites": 6}, "above_valence_edge_by_site_in_hse06_ev": [2.01, 1.92, 2.78, 2.28, 2.31, 2.05], "above_valence_edge_in_r2scan_ev": {"mean": 1.65, "standard_deviation": 0.29, "sites": 6}, "notes_on_hse06": ["At 4 of the 6 sites it lies above the conduction edge, so charge −2 is at best metastable."]}, {"charges": "+1/−1", "above_valence_edge_in_hse06_ev": null, "below_conduction_edge_in_hse06_ev": null, "above_valence_edge_by_site_in_hse06_ev": [null, null, 1.58, 1.78, null, null], "above_valence_edge_where_all_carriers_are_on_or_beside_the_defect_in_hse06_ev": null, "above_valence_edge_in_r2scan_ev": null, "notes_on_hse06": ["At 4 of the 6 sites there is no value, as at charge +1 two holes may do better in the bond that they make in the cell with nothing added, which the search didn't settle.", "At 1 of the 6 sites a carrier lies mainly on the film's atoms beyond the defect's first neighbours at charge +1, in a trap that the film has anyway or that the defect made."]}], "vertical_levels": [{"from_charge": "+1", "to_charge": "0", "above_valence_edge_in_hse06_ev": null, "below_conduction_edge_in_hse06_ev": null, "above_valence_edge_by_site_in_hse06_ev": [null, null, 2.26, null, null, null], "notes_on_hse06": ["At 5 of the 6 sites there is no value, as a carrier lay away from the defect, the orbital nearest the gap wasn't the defect's, the changed state wasn't found on it, a calculation failed, or a relaxed state is in doubt. Any mean leaves such sites out.", "At 1 of the 6 sites it lies within the conduction band."]}, {"from_charge": "0", "to_charge": "+1", "above_valence_edge_in_hse06_ev": {"mean": -0.04, "standard_deviation": 0.09, "sites": 4}, "below_conduction_edge_in_hse06_ev": {"mean": 2.22, "standard_deviation": 0.12, "sites": 4}, "above_valence_edge_by_site_in_hse06_ev": [-0.02, null, 0.02, 0.0, -0.18, null], "notes_on_hse06": ["At 3 of the 6 sites it lies within the valence band.", "At 2 of the 6 sites there is no value, as a carrier lay away from the defect, the orbital nearest the gap wasn't the defect's, the changed state wasn't found on it, a calculation failed, or a relaxed state is in doubt. Any mean leaves such sites out."]}, {"from_charge": "0", "to_charge": "−1", "above_valence_edge_in_hse06_ev": {"mean": 2.57, "standard_deviation": 0.24, "sites": 5}, "below_conduction_edge_in_hse06_ev": {"mean": -0.46, "standard_deviation": 0.13, "sites": 5}, "above_valence_edge_by_site_in_hse06_ev": [2.71, 2.44, null, 2.61, 2.85, 2.23], "notes_on_hse06": ["At 5 of the 6 sites it lies within the conduction band.", "At 1 of the 6 sites there is no value, as a carrier lay away from the defect, the orbital nearest the gap wasn't the defect's, the changed state wasn't found on it, or a calculation failed. Any mean leaves such sites out."]}, {"from_charge": "−1", "to_charge": "0", "above_valence_edge_in_hse06_ev": {"mean": 0.47, "standard_deviation": 0.24, "sites": 6}, "below_conduction_edge_in_hse06_ev": {"mean": 1.65, "standard_deviation": 0.2, "sites": 6}, "above_valence_edge_by_site_in_hse06_ev": [0.5, 0.19, 0.89, 0.45, 0.46, 0.32]}, {"from_charge": "−1", "to_charge": "−2", "above_valence_edge_in_hse06_ev": {"mean": 3.23, "standard_deviation": 0.19, "sites": 5}, "below_conduction_edge_in_hse06_ev": {"mean": -1.13, "standard_deviation": 0.15, "sites": 5}, "above_valence_edge_by_site_in_hse06_ev": [3.29, 2.99, null, 3.41, 3.38, 3.09], "notes_on_hse06": ["At 5 of the 6 sites it lies within the conduction band.", "At 1 of the 6 sites there is no value, as a carrier lay away from the defect, the orbital nearest the gap wasn't the defect's, the changed state wasn't found on it, or a calculation failed. Any mean leaves such sites out."]}, {"from_charge": "−2", "to_charge": "−1", "above_valence_edge_in_hse06_ev": {"mean": 1.1, "standard_deviation": 0.27, "sites": 6}, "below_conduction_edge_in_hse06_ev": {"mean": 1.02, "standard_deviation": 0.24, "sites": 6}, "above_valence_edge_by_site_in_hse06_ev": [0.87, 0.89, 1.56, 0.99, 1.26, 1.0]}], "u_by_charge_in_hse06_ev": {"−1": {"mean": 0.75, "standard_deviation": 0.12, "sites": 6}}, "states_in_hse06": [{"charge": "+1", "sites_by_where_its_carriers_lie": null, "sites_where_it_is_the_lowest_of_the_charges_tried_somewhere_in_the_gap": 2, "sites_where_the_lowest_charge_is_unknown_as_one_has_no_energy": 4, "sites_by_unpaired_electrons": null, "sites_by_element_with_most_spin": null, "sites_with_a_new_bond_between_anions": null, "spin_on_the_added_Ag_where_the_state_has_unpaired_electrons": null, "bonds_of_the_added_Ag": null, "formation_energy_in_r2scan_ev": null}, {"charge": "0", "sites_by_where_its_carriers_lie": {"on or beside the defect": 6}, "sites_where_it_is_the_lowest_of_the_charges_tried_somewhere_in_the_gap": 1, "sites_where_the_lowest_charge_is_unknown_as_one_has_no_energy": 4, "sites_by_unpaired_electrons": {"0": 5, "2": 1}, "sites_by_element_with_most_spin": {"Ag": 1}, "spin_on_the_added_Ag_where_the_state_has_unpaired_electrons": {"mean": 0.63, "sites": 1}, "bonds_of_the_added_Ag": {"O": {"mean_number": 5.0, "mean_length_angstrom": 2.13}}, "formation_energy_in_r2scan_ev": {"mean": 4.79, "standard_deviation": 0.23, "sites": 6}}, {"charge": "−1", "sites_by_where_its_carriers_lie": {"on or beside the defect": 6}, "sites_where_it_is_the_lowest_of_the_charges_tried_somewhere_in_the_gap": 2, "sites_where_the_lowest_charge_is_unknown_as_one_has_no_energy": 4, "sites_by_unpaired_electrons": {"1": 6}, "sites_by_element_with_most_spin": {"Ag": 6}, "spin_on_the_added_Ag_where_the_state_has_unpaired_electrons": {"mean": 0.47, "standard_deviation": 0.02, "sites": 6}, "bonds_of_the_added_Ag": {"O": {"mean_number": 4.8, "mean_length_angstrom": 2.24}}, "formation_energy_in_r2scan_ev": {"mean": 5.75, "standard_deviation": 0.3, "sites": 6}}, {"charge": "−2", "sites_by_where_its_carriers_lie": {"on or beside the defect": 6}, "sites_where_it_is_the_lowest_of_the_charges_tried_somewhere_in_the_gap": 0, "sites_where_the_lowest_charge_is_unknown_as_one_has_no_energy": 4, "sites_by_unpaired_electrons": {"0": 6}, "bonds_of_the_added_Ag": {"O": {"mean_number": 4.7, "mean_length_angstrom": 2.39}}, "formation_energy_in_r2scan_ev": {"mean": 7.4, "standard_deviation": 0.56, "sites": 6}}], "film": {"cells": 6, "atoms_in_a_cell": {"In": 42, "O": 63}, "atoms_of_all_its_cells_by_number_of_bonds_in_r2scan": {"In": {"4": 3, "5": 90, "6": 153, "7": 6}, "O": {"3": 90, "4": 288}}, "density_in_r2scan_rvv10_g_per_cm3": 7.04, "static_dielectric_constant_in_r2scan": 15.31, "electronic_dielectric_constant_in_r2scan": 4.63, "gap_in_hse06_ev": 2.12, "gap_in_r2scan_ev": 1.12, "cells_found_to_trap_one_hole_stably_with_nothing_added_in_hse06": "6 of 6", "level_of_that_hole_above_valence_edge_in_hse06_ev": {"mean": 0.68, "standard_deviation": 0.09, "sites": 6}, "cells_found_to_trap_one_electron_stably_with_nothing_added_in_hse06": "0 of 6"}, "run_times": ["a batch of r²SCAN relaxations in our DFT code, 119 runs (105 atoms): 16 to 1,066 s each on 16 vCPUs (AMD EPYC).", "a batch of r²SCAN single points in our DFT code, 6 runs (105 atoms): 11 to 14 s each on 16 vCPUs (AMD EPYC).", "a batch of HSE06 relaxations in our DFT code, 44 runs (105 atoms): 83 to 5,341 s each on 16 vCPUs (AMD EPYC, Intel Xeon).", "a batch of HSE06 single points in our DFT code, 12 runs (105 atoms): 35 to 1,507 s each on 16 vCPUs (AMD EPYC).", "a further HSE06 relaxation in our DFT code (105 atoms): 401 s on 16 vCPUs (Intel Xeon).", "a further HSE06 relaxation in our DFT code, 2 runs (105 atoms): 372 to 499 s each on 8 vCPUs (Intel Xeon).", "a further r²SCAN relaxation in our DFT code (105 atoms): 51 s on 16 vCPUs (Intel Xeon)."]}